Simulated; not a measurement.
{"formula": "BiOF", "space_group": "P4/nmm", "property": "surface energy and band edges", "of": {"face": "(1 0 0)", "termination": "BiOF, with BiOF at 1.87 Å beneath it as cut"}, "method": {"name": "r²SCAN on a slab, with HSE06 for the band edges that are marked so", "program": "dft", "known_error": "In our tests on ten faces, ionisation energies were on average 0.4 eV off in HSE06 and 0.8 in r²SCAN, and up to 1.1 and 1.7 too low (MgO), and seven faces' affinities 0.3 and 0.4 eV off on average, and up to 0.9 and 1.2; the surface energy is untested."}, "notes": ["The band edges are the crystal's own, and leave out the face's states in the gap.", "The cut breaks 17.2 Bi–F (2.78 Å) and 8.6 Bi–O (2.27 Å) bonds per nm², for the two new faces together.", "The slab is bare and stoichiometric. A learned potential (PET-OMat) chose its cut and starting positions, from which r²SCAN relaxed it, with its middle held. A reconstruction may have been missed.", "The remaining notes are on the crystal's structure and ground state.", "With spin–orbit coupling a gap in r²SCAN is usually too narrow, so it needn't be nearer the real one than the gap without."], "caution": "Some of these results are doubtful; see the notes after them.", "values": {"surface_energy_J_per_m2": 0.56, "ionisation_energy_eV": 5.68, "electron_affinity_eV": 1.91, "ionisation_energy_hse06_eV": 6.16, "electron_affinity_hse06_eV": 1.65, "gap_at_face_eV": 3.35, "empty_surface_states_below_conduction_bottom_eV": 0.42, "tensile_surface_stress_averaged_over_directions_N_per_m": 0.9, "outer_atoms_move_out_from_slab_middle_A": {"Bi": -0.09, "O": 0.15, "F": -0.47}}, "structure": {"origin_choice": 2, "cell": {"a": 3.741, "c": 6.217}, "sites": [["Bi", "2c", 0.25, 0.25, 0.2077], ["O", "2a", 0.75, 0.25, 0], ["F", "2c", 0.25, 0.25, 0.6531]], "relaxed_in": "r²SCAN", "starting_structure": "a measured one from the Crystallography Open Database", "slab": {"atoms": 36, "thickness_A": 22.4, "surface_cell": {"a": 3.74, "b": 6.22, "gamma": 90.0}}}, "ground_state": {"method": "r²SCAN", "program": "dft", "energy_above_hull_meV_per_atom": 0, "magnetic_order": "none"}, "notes_on_the_results": {"notes": ["The surface stress isn't converged with thickness: a thinner slab gives 1.4 N/m.", "The values leave out spin–orbit coupling, which takes the crystal's gap from 3.77 to 3.30 eV, and can move both band edges.", "The remaining notes are on the crystal's structure and ground state.", "Without spin–orbit coupling, a wide gap in r²SCAN of an oxide of Bi is typically within about 10% of the measured edge of absorption."]}, "run_times": {"this_property": ["The learned potential PET-OMat, first guess at the structure, which DFT may not use (6 atoms): 13 s on 4 vCPUs (Intel Xeon).", "The learned potential PET-OMat, screening and relaxations of candidate slabs, 3 runs (at most 128 atoms): from 54 s (1 face) to 2.6 min (12 faces) on 16 vCPUs (AMD EPYC), summing to 4.6 min.", "r²SCAN relaxation in a fixed cell, 9 runs (cell with vacuum): from 8 s (24 atoms, 15 k-points, 5 steps) to 46 s (42 atoms, 15 k-points, 9 steps) on 16 vCPUs (AMD EPYC), summing to 3.9 min.", "r²SCAN single point, 12 runs: from 5 s (6 atoms, 144 k-points) to 45 s (30 atoms, 18 k-points, cell with vacuum) on 4 vCPUs (AMD EPYC), summing to 4.2 min.", "r²SCAN single point, 5 runs (cell with vacuum): from 12 s (24 atoms, 36 k-points) to 26 s (48 atoms, 12 k-points) on 16 vCPUs (AMD EPYC), summing to 93 s.", "r²SCAN single point with band energies, 4 runs (cell with vacuum): from 30 s (36 atoms, 24 k-points, bands at 26 k-points) to 41 s (42 atoms, 18 k-points, bands at 26 k-points) on 16 vCPUs (AMD EPYC), summing to 2.2 min.", "r²SCAN single point with band energies, 2 runs (6 atoms, bands at 1 k-point): 5 s (75 k-points) and 6 s (72 k-points) on 4 vCPUs (AMD EPYC).", "HSE06 single point with band energies (6 atoms, 75 k-points, bands at 2 k-points): 11 s on 16 vCPUs (AMD EPYC).", "HSE06 single point, 4 runs (cell with vacuum): from 1.8 min (18 atoms, 16 k-points) to 3.7 min (30 atoms, 8 k-points) on 16 vCPUs (AMD EPYC), summing to 10 min.", "Together these used 6.4 vCPU-hours.", "These runs were for 5 cuts of its faces together."]}}